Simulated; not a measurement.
{"formula": "BiIr4S8", "space_group": "C2/m", "property": "electric field gradients and quadrupole couplings", "method": {"name": "r²SCAN", "program": "dft", "known_error": "These runs use's own PAW data, which differ from the ground state's."}, "notes": ["Spin–orbit coupling is left out, which can move the gradients at and beside Bi and Ir. In our tests it moved some heavy elements' by next to nothing, and Bi's in Bi₂Se₃ by over half."], "caution": "Some of these results are doubtful; see the notes after them.", "structure": {"cell": {"a": 15.509, "b": 3.562, "c": 10.868, "beta": 127.84}, "sites": [["Bi", "2a", 0, 0, 0], ["Ir", "4i", 0.1593, 0, 0.8189], ["Ir", "4i", 0.3684, 0, 0.5364], ["S", "4i", 0.1006, 0, 0.569], ["S", "4i", 0.1691, 0, 0.3517], ["S", "4i", 0.2124, 0, 0.078], ["S", "4i", 0.4573, 0, 0.232]], "relaxed_in": "r²SCAN", "starting_structure": "a guess, made by putting other elements into another crystal's structure, and relaxing or resizing it with learned potentials"}, "values": {"sites": {"Bi": {"Vzz_1e21_V_per_m2": -89.2, "asymmetry": 0.18, "Vzz_axis": "along b", "isotope": "209Bi", "quadrupole_coupling_size_MHz": 910, "highest_NQR_line_MHz": 151}, "Ir1": {"Vzz_1e21_V_per_m2": 9.37, "asymmetry": 0.58, "isotope": "191Ir", "quadrupole_coupling_size_MHz": 185, "highest_NQR_line_MHz": 97.5}, "Ir2": {"Vzz_1e21_V_per_m2": -4.09, "asymmetry": 0.47, "isotope": "191Ir", "quadrupole_coupling_size_MHz": 80.8, "highest_NQR_line_MHz": 41.9}, "S1": {"Vzz_1e21_V_per_m2": 9.6, "asymmetry": 0.05, "isotope": "33S", "quadrupole_coupling_size_MHz": 16.1, "highest_NQR_line_MHz": 8.06}, "S2": {"Vzz_1e21_V_per_m2": -1.73, "asymmetry": 0.87, "isotope": "33S", "quadrupole_coupling_size_MHz": 2.9, "highest_NQR_line_MHz": 1.62}, "S3": {"Vzz_1e21_V_per_m2": -1.7, "asymmetry": 0.92, "isotope": "33S", "quadrupole_coupling_size_MHz": 2.86, "highest_NQR_line_MHz": 1.61}, "S4": {"Vzz_1e21_V_per_m2": -9.8, "asymmetry": 0.44, "isotope": "33S", "quadrupole_coupling_size_MHz": 16.4, "highest_NQR_line_MHz": 8.48}}}, "ground_state": {"method": "r²SCAN", "program": "dft", "energy_above_hull_meV_per_atom": 0, "magnetic_order": "none"}, "notes_on_the_results": {"notes": ["The gradients are for atoms at rest. Vzz is the tensor's principal value of largest size. A coupling is the size of eQVzz/h, for the isotope's tabulated quadrupole moment Q (Stone, IAEA, INDC(NDS)-0833, 2021, and for Bi arXiv:2503.19488). A site's number counts its element's sites in the structure's order.", "By Löwdin's projections in the DFT code, Bi's p orbital along the axis of Vzz holds 1.08 electrons, and the two across it 0.69 each on average. These counts move charge from anions to cations, so they compare only between sites with like neighbours, and to about 0.03 electron. In our tests such counts followed large changes of a gradient, but not always those of about 10%.", "The gradient at Ir1 and Ir2 is less sure than the known error says.", "At Ir1, Ir2, S1, S2, S3 and S4, a coarser mesh of k-points may change the gradient by up to a quarter, or by 0.04 × 10²¹ V/m² where it is small.", "Where the asymmetry is near 1, Vzz's sign and axis say little.", "The remaining notes are on the crystal's structure and ground state.", "The crystal's relaxation began in space group C2 with 13 atoms in the primitive cell, and ended within 0.03 Å of the higher symmetry of space group C2/m."]}, "run_times": {"this_property": ["r²SCAN single point with electric field gradients (13 atoms, 800 k-points): 2.5 min on 4 vCPUs (Intel Xeon).", "r²SCAN single point with electric field gradients on a coarser k-mesh as a check (13 atoms, 400 k-points): 38 s on 4 vCPUs (Intel Xeon).", "r²SCAN single point (13 atoms, 400 k-points): 19 s on 16 vCPUs (AMD EPYC).", "Together these used 18 vCPU-minutes."]}}